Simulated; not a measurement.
{"formula": "BaCuSi2O6", "space_group": "I4_1/acd", "property": "lattice thermal conductivity", "of": {"temperature_K": 300}, "method": {"name": "the phonons' Boltzmann equation with three-phonon, four-phonon and isotope scattering but none by spins, and wave-like tunnelling between branches, on forces from r²SCAN", "program": "The DFT code, phono3py 4.13 and FourPhonon 1.3, with our own scripts for the force constants", "known_error": "In our test of r²SCAN near 300 K on 44 crystals that are bonded in three dimensions, it lay typically 13% above single crystals' measured values and 50% above polycrystals', and one in ten was off by a factor of 2. None of those was a metal or a magnet, or held hydrogen."}, "notes": ["The conductivity is a mean over directions, for the perfect lattice as it is at 0 K, whether or not that survives to this temperature.", "The force constants were fitted to the forces in 18 randomly displaced supercells, with Born charges found by perturbation theory with PBEsol+U, on the crystal as relaxed in that, with a U of 7 eV on Cu.", "The forces are those of the antiferromagnetic state that was calculated, at 0 K. Heat that the spins carry is left out, and so is their scattering of phonons. That scattering would lower the lattice's part, above all where the spins are disordered. In our test at 300 K, MnF₂, MnO and MnTe, and NiO and Fe₂O₃ with a U, came out at 0.7 to 1.4 times their measured conductivities, but Cr₂O₃ at 3.4 times.", "The strongest bonds set the cubic forces' share, which says little of a loosely held atom.", "The carriers' medians are weighted by the heat that each mode carries, and that of the free path needn't be the product of the other two. These medians follow whichever modes still carry the heat, so more scattering can raise them.", "The carriers' speed along a direction is only its part that way, and the figures that name no direction are of the mean.", "Branches are counted from the lowest at each wavevector.", "The phonons' mesh has 150 wavevectors, and a listed mode's share of the heat is that of all its equivalent wavevectors together. The modes nearest Γ also stand for the longer waves that the mesh misses, so their shares, and those of the lowest frequencies, depend on the mesh. The four-phonon rates are sampled at random, so the lifetime and share of a mode that is scattered mostly that way can be far off.", "Tunnelling between branches is in the conductivity, and is left out of the shares of the heat and of the medians.", "An element's sites are numbered in the order in which the structure lists them.", "The heat capacity and the diffusivity too are the vibrations' alone.", "Wavevectors q are in the reciprocal axes of the conventional cell.", "The remaining notes are on the crystal's structure and ground state.", "r²SCAN can choose the wrong magnetic order, or give one to a crystal that really has none."], "caution": "The crystal's structure or ground state is in some doubt; see the notes after the results.", "values": {"conductivity_W_per_m_K": 1.8, "conductivity_by_axis_W_per_m_K": {"a": 2.5, "b": 2.5, "c": 0.52}, "isotopically_pure_conductivity_W_per_m_K": 1.8, "conductivity_in_100_nm_grains_W_per_m_K": 1.7, "conductivity_by_axis_within_one_100_nm_grain_W_per_m_K": {"a": 2.3, "b": 2.3, "c": 0.48}, "frequency_below_which_heat_is_carried_in_100_nm_grains_cm-1": {"50%": 141, "90%": 405}, "percent_of_heat_by_the_lowest_three_branches_in_100_nm_grains": 22, "lattice_thermal_diffusivity_mm2_per_s": 0.89, "isochoric_heat_capacity_MJ_per_m3_K": 2.04, "heat_carriers": {"median_free_path_nm": 2.5, "median_speed_km_per_s": 2.1, "median_lifetime_ps": 1.3, "percent_of_heat_capacity_that_carries_half_the_heat": 4.9}, "heat_carriers_along_the_best_direction": {"median_speed_km_per_s": 1.7, "median_lifetime_ps": 1.2, "percent_of_heat_capacity_that_carries_half_the_heat": 3.3}, "heat_carriers_along_the_worst_direction": {"median_speed_km_per_s": 1.4, "median_lifetime_ps": 4.2, "percent_of_heat_capacity_that_carries_half_the_heat": 0.21}, "frequency_below_which_heat_is_carried_cm-1": {"50%": 119, "90%": 394}, "percent_of_heat_by_frequency_cm-1": {"0 to 50": 34, "50 to 100": 11, "100 to 150": 11, "150 to 200": 11, "200 to 250": 11, "250 to 300": 5, "300 to 350": 5, "350 to 400": 3, "400 to 450": 4, "450 to 500": 2, "over 500": 4}, "percent_of_heat_by_branch": {"1": 9, "2": 17, "3": 2, "4": 5, "5": 2, "6": 1, "7 to 240": 64}, "modes_that_carry_the_most_heat": [{"branch": 2, "at": "q = (1/5, 0, 0)", "equivalent_wavevectors": 4, "frequency_cm-1": 24, "speed_km_per_s": 3.5, "lifetime_ps": 21, "percent_of_heat": 4.6}, {"branch": 2, "at": "q = (1/5, 0, 1/3)", "equivalent_wavevectors": 8, "frequency_cm-1": 27, "speed_km_per_s": 3.2, "lifetime_ps": 12, "percent_of_heat": 3.6}, {"branch": 4, "at": "q = (1/5, 0, 0)", "equivalent_wavevectors": 4, "frequency_cm-1": 43, "speed_km_per_s": 6.0, "lifetime_ps": 4.8, "percent_of_heat": 3.1}, {"branch": 2, "at": "q = (1/5, 1/5, 1/3)", "equivalent_wavevectors": 8, "frequency_cm-1": 33, "speed_km_per_s": 2.9, "lifetime_ps": 13, "percent_of_heat": 2.9}, {"branch": 2, "at": "q = (1/5, 1/5, 0)", "equivalent_wavevectors": 4, "frequency_cm-1": 31, "speed_km_per_s": 3.0, "lifetime_ps": 20, "percent_of_heat": 2.7}, {"branch": 1, "at": "q = (1/5, 0, 1/3)", "equivalent_wavevectors": 8, "frequency_cm-1": 22, "speed_km_per_s": 2.5, "lifetime_ps": 11, "percent_of_heat": 1.9}, {"branch": 1, "at": "q = (1/5, 1/5, 1/3)", "equivalent_wavevectors": 8, "frequency_cm-1": 27, "speed_km_per_s": 2.4, "lifetime_ps": 9.3, "percent_of_heat": 1.4}, {"branch": 1, "at": "q = (1/5, 0, 0)", "equivalent_wavevectors": 4, "frequency_cm-1": 15, "speed_km_per_s": 2.1, "lifetime_ps": 16, "percent_of_heat": 1.3}], "heat_capacity_weighted_anharmonic_linewidth_percent_of_frequency": 3.1, "cubic_forces_at_classical_thermal_displacements_percent_of_harmonic": 14, "four_phonon_percent_of_heat_carrying_phonons_scattering": 20, "tunnelling_percent_of_conductivity": 39}, "structure": {"origin_choice": 2, "cell": {"a": 9.97, "c": 22.554}, "sites": [["Ba", "16e", 0.2363, 0, 0.25], ["Cu", "16d", 0, 0.25, 0.0659], ["Si", "32g", 0.0014, 0.0258, 0.8746], ["O", "32g", 0.0326, 0.0593, 0.0667], ["O", "32g", 0.0349, 0.058, 0.6847], ["O", "32g", 0.1268, 0.122, 0.3578]], "relaxed_in": "r²SCAN", "starting_structure": "a measured one from the Crystallography Open Database"}, "ground_state": {"method": "r²SCAN", "program": "dft", "energy_above_hull_meV_per_atom": 0, "magnetic_order": "antiferromagnetic"}, "notes_on_the_results": {"notes": ["The conductivity would be 24% higher without four-phonon scattering, and 1% higher in the relaxation-time approximation.", "Our own correction for the longest sound waves, which phono3py's mesh samples poorly, gives 6% of the conductivity.", "The grains' walls are taken to scatter every phonon. The conductivity in grains includes 0.70 W/(m K) of tunnelling, which was calculated again with the walls' scattering added to the modes' widths. The values by axis within one grain include tunnelling.", "Tunnelling isn't calculated again for the mean values without four-phonon scattering and with one isotope of each element, but is held at 0.70 W/(m K).", "By the fitted force constants, the lowest optical mode at Γ is 27 cm⁻¹, moving the atoms mostly perpendicular to c, with 53% of its kinetic energy on O (26% on O1 and 21% on O2), 30% on Ba and 15% on Si; and the lowest mode of the waves that double the cell, at the zone-boundary point q = (0, 0, 1), is 23 cm⁻¹, moving the atoms mostly perpendicular to c, with 49% of its kinetic energy on O (22% on O1 and 19% on O2), 35% on Ba and 15% on Si. Under 40 cm⁻¹ the fit can be off by tens of cm⁻¹, and can hide a weak instability. A mode can be low because its atoms are heavy, so these shares needn't show which atom is held most loosely.", "A separate calculation of its harmonic spectrum, by frozen waves, found no imaginary mode at its own wavevectors.", "The remaining notes are on the crystal's structure and ground state.", "In rougher runs, whose k-points may differ, another magnetic order lies only 1.5 meV per Cu above the one that is given, and has a gap in r²SCAN that is about 0.3 eV narrower.", "Without a U, the gap in r²SCAN of a compound with moments on an open d shell can be several times too narrow."]}, "run_times": {"this_property": ["Drawing of randomly displaced supercells: 5 s on 4 vCPUs (AMD EPYC).", "r²SCAN single point, 22 runs (spin-polarised): from 2.0 min (400 atoms, 2 k-points) to 8.6 min (400 atoms, 4 k-points) on 16 vCPUs, summing to 84 min.", "PBEsol+U single point, 3 runs (80 atoms, spin-polarised): from 22 s (9 k-points) to 66 s (32 k-points) on 16 vCPUs (Intel Xeon), summing to 1.9 min.", "PBEsol+U search for the lowest filling of the orbitals (80 atoms, 4 k-points, spin-polarised, light settings): 3.6 min on 4 vCPUs (Intel Xeon).", "PBEsol+U relaxation (80 atoms, 9 k-points, spin-polarised, 6 steps): 22 s on 16 vCPUs (AMD EPYC).", "PBEsol+U single point with band energies, 2 runs (80 atoms, 32 k-points, spin-polarised): 71 s (bands at 48 k-points) and 2.2 min (bands at 29 k-points) on 16 vCPUs.", "PBEsol+U DFPT permittivity and Born charges with their ground state (80 atoms, 16 k-points, further k-points of its own for the field's response, spin-polarised): 6.6 min on 16 vCPUs (Intel Xeon).", "phono3py and FourPhonon, phonon Boltzmann transport with three-phonon scattering and randomly sampled four-phonon processes, after a fit of force constants to given forces (80 atoms, 150 three-phonon q-points): 30 min on 32 vCPUs (AMD EPYC).", "Together these used 42 vCPU-hours."]}}